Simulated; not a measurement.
{"formula": "V5O9", "space_group": "P-1", "property": "relaxed structure and ground state", "method": {"name": "r²SCAN0", "program": "dft", "in_general": "The crystal is relaxed with density functional theory in a plane-wave PAW code, using r²SCAN0, a hybrid of r²SCAN with a quarter of exact exchange, with spin. DFT starts from a learned potential's guess (PET-MAD or PET-OMat) where that lies near the starting structure, and from the starting structure too where the guess goes far. A few collinear magnetic orders are tried wherever a moment survives, and the relaxation keeps the starting symmetry unless such an order lowers it. All this is at 0 K, for perfectly ordered crystals, without zero-point energy, spin–orbit coupling, a Hubbard U or long-range dispersion forces. Here r²SCAN relaxes each crystal first and searches its magnetic orders. r²SCAN0 then relaxes it again on a coarser k-mesh, and its energy is corrected to the usual mesh by the change that r²SCAN shows between the two. In HSE06, where we tested it, that leaves an error of about 2 meV per atom in an insulator, and up to 20 in a metal. Where both functionals give a crystal no moments and a gap of over 0.15 eV, and r²SCAN shows that the coarser mesh displaces its structure, that is corrected in the same way."}, "caution": "Some of these results are doubtful; see the notes after them.", "structure": {"cell": {"a": 5.478, "b": 6.908, "c": 8.387, "alpha": 70.83, "beta": 74.58, "gamma": 72.23}, "sites": [["V", "1a", 0, 0, 0], ["V", "1c", 0, 0.5, 0], ["V", "2i", 0.2606, 0.1848, 0.5767], ["V", "2i", 0.2791, 0.677, 0.5865], ["V", "2i", 0.3667, 0.6635, 0.1921], ["V", "2i", 0.3621, 0.1398, 0.2165], ["O", "2i", 0.0309, 0.6914, 0.7537], ["O", "2i", 0.0609, 0.7006, 0.4238], ["O", "2i", 0.1001, 0.6878, 0.0839], ["O", "2i", 0.2599, 0.9537, 0.1424], ["O", "2i", 0.2803, 0.9992, 0.7918], ["O", "2i", 0.3132, 0.9612, 0.4681], ["O", "2i", 0.3727, 0.3465, 0.9761], ["O", "2i", 0.4096, 0.3502, 0.3282], ["O", "2i", 0.4185, 0.3685, 0.6326]], "relaxed_in": "r²SCAN0", "starting_structure": "a measured one from the Crystallography Open Database", "before_relaxation": {"space_group": "P-1", "cell": {"a": 5.472, "b": 7.002, "c": 8.352, "alpha": 69.5, "beta": 75.09, "gamma": 71.01}, "sites": [["V", "1a", 0, 0, 0], ["V", "1c", 0, 0.5, 0], ["V", "2i", 0.2776, 0.1763, 0.5753], ["V", "2i", 0.2829, 0.6731, 0.5795], ["V", "2i", 0.3466, 0.6634, 0.203], ["V", "2i", 0.35, 0.1549, 0.208], ["O", "2i", 0.0272, 0.6879, 0.7593], ["O", "2i", 0.063, 0.7005, 0.4184], ["O", "2i", 0.085, 0.6939, 0.0793], ["O", "2i", 0.2566, 0.9657, 0.1373], ["O", "2i", 0.2822, 0.9892, 0.8004], ["O", "2i", 0.3109, 0.9667, 0.4596], ["O", "2i", 0.3743, 0.3509, 0.977], ["O", "2i", 0.4056, 0.3499, 0.3226], ["O", "2i", 0.4173, 0.3655, 0.6333]]}}, "values": {"volume_Å3_per_atom": 10.02, "density_g_per_cm3": 4.72, "formation_energy_eV_per_atom": -2.928, "band_gap_eV": 2.63, "least_direct_gap_eV": 2.76, "magnetic_order": "ferromagnetic", "net_spin_moment_μB_per_formula_unit": 7.0, "largest_atomic_spin_moment_μB": 1.55}, "measured": ["Measured at an unlisted temperature: a = 5.472 Å, b = 7.002 Å, c = 8.352 Å, α = 69.50°, β = 75.09° and γ = 71.01° (Journal of Solid State Chemistry, 1991; COD 1008536). The relaxed volume is 0.3% larger. In the measured cell, the relaxed fractional coordinates put every atom within 0.13 Å of its measured place."], "notes_on_the_results": {"notes": ["Relaxed V₅O₉: space group P-1, 28 atoms in the primitive cell, 10.02 Å³ per atom, 4.72 g/cm³", "Neighbours: V1, V2 and V6 have 6 O at 1.87 to 2.10 Å [VO₆ octahedron, uneven bonds, angles 78 to 102°]. V3 and V5 have 6 O at 1.70 to 2.23 Å [VO₆ octahedron, uneven bonds, angles 73 to 109°]. V4 has 6 O (1 at 1.68 and 5 at 1.93 to 2.16 Å) [VO₆ octahedron, uneven bonds, angles 75 to 107°]. O1 has 3 V (1 at 1.68, 1 at 2.05 and 1 at 2.10 Å). O2 has 3 V (1 at 1.70, 1 at 1.98 and 1 at 2.23 Å, the nearest two 130° apart). O3, O4 and O5 have 3 V at 1.84 to 2.00 Å. O6, O8 and O9 have 4 V at 1.93 to 2.23 Å. O7 has 3 V (1 at 1.72, 1 at 1.98 and 1 at 2.05 Å). The shortest V–V distance is 2.81 Å.", "Formation energy: −2.928 eV per atom, from bcc V (space group Im-3m, ferromagnetic in the lowest state that our search found in r²SCAN0, unlike the real metal) and O₂ molecules.", "Magnetism: undecided, since r²SCAN0 can't rank its best parallel and opposed orders. The results here are for the one that is ferromagnetic, with a net moment of 7.00 μB per formula unit (μ₀M = 0.582 T). The moments within atomic spheres, whose radii are about 0.4 of each atom's shortest bond and so grow with it, are V1 1.55, V2 1.50, V3 0.78, V4 0.78, V5 0.84, V6 1.48, O1 −0.08, O2 −0.07, O7 −0.06 μB. r²SCAN searched the magnetic orders from 46 collinear starts, and its best with opposed spins was then relaxed in r²SCAN0 too. In r²SCAN0 that lies 0.4 meV per V above parallel spins, which is too little to rank them. In r²SCAN itself, the best order with opposed spins lies 17.5 meV per V above parallel spins.", "r²SCAN0 began from r²SCAN's result, and ran on a coarser k-mesh. r²SCAN makes this crystal a metal, unlike r²SCAN0, so it can't correct the energy for that mesh, which may leave it off by a few meV per atom.", "r²SCAN had relaxed the crystal to 9.97 Å³ per atom.", "The first relaxation, in r²SCAN, ended with no gap, so r²SCAN0 was also started from the starting structure. That start ended within 4 meV per atom of the first, which is too near to rank them on these k-meshes. The first one's result is given.", "Band gap (r²SCAN0): 2.63 eV, indirect, from the zone-boundary point k = (0, 0.5, 0) to a point near k = (0.4, 0, 0.07). Both edges belong to the majority spin. The least direct gap within one spin is 2.76 eV, at a point near k = (0.4, 0.25, 0.4). Here k is in the reciprocal axes of the conventional cell. On this structure r²SCAN has no gap."]}, "run_times": {"this_calculation": ["The learned potential PET-OMat, first guess at the structure, which DFT may not use (28 atoms): 11 s on 4 vCPUs (AMD EPYC).", "r²SCAN single point, 58 runs: from 17 s (28 atoms, 72 k-points, light settings) to 9.2 min (56 atoms, 40 k-points, spin-polarised, light settings) on 4 vCPUs, summing to 1.8 h.", "r²SCAN single point, 54 runs (spin-polarised): from 10 s (28 atoms, 45 k-points) to 4.9 min (56 atoms, 189 k-points) on 16 vCPUs, summing to 45 min.", "r²SCAN single point, 4 runs (spin-polarised, light settings): from 3 s (28 atoms, 80 k-points) to 4 s (56 atoms, 36 k-points) on one H100 GPU, summing to 15 s.", "r²SCAN relaxation, 5 runs (spin-polarised): from 88 s (28 atoms, 140 k-points, 9 steps) to 3.1 min (56 atoms, 80 k-points, 8 steps) on 16 vCPUs (AMD EPYC), summing to 11 min.", "r²SCAN relaxation (28 atoms, 160 k-points, spin-polarised, 10 steps): 10 s on one H100 GPU.", "r²SCAN+U single point, 77 runs: from 13 s (28 atoms, 24 k-points, spin-polarised, light settings) to 7.2 min (56 atoms, 40 k-points, spin-polarised, light settings) on 4 vCPUs, summing to 2.6 h.", "r²SCAN+U single point, 22 runs: from 10 s (28 atoms, 60 k-points, spin-polarised, light settings) to 2.7 min (28 atoms, 378 k-points, spin-polarised) on 16 vCPUs, summing to 17 min.", "r²SCAN+U single point, 6 runs (spin-polarised): from 4 s (28 atoms, 45 k-points) to 9 s (56 atoms, 48 k-points, light settings) on one H100 GPU, summing to 29 s.", "r²SCAN+U search for the lowest filling of the orbitals, 4 runs (28 atoms, 12 k-points, spin-polarised, light settings): 24 s to 18 min each on 4 vCPUs (Intel Xeon), summing to 31 min.", "r²SCAN+U single point, 3 runs (spin-polarised, light settings): from 73 s (56 atoms, 32 k-points) to 12 min (28 atoms, 72 k-points) on 16 vCPUs (AMD EPYC), summing to 16 min.", "r²SCAN+U single point, 2 runs (28 atoms, spin-polarised, light settings): 2.4 min (60 k-points) and 2.6 min (72 k-points) on 4 vCPUs.", "r²SCAN+U single point (28 atoms, 72 k-points, spin-polarised, light settings): 47 s on one H100 GPU.", "r²SCAN0 single point, 3 runs (28 atoms, spin-polarised): from 1.7 min (24 k-points) to 3.9 min (60 k-points) on 16 vCPUs, summing to 7.9 min.", "r²SCAN0 single point, 3 runs (56 atoms, 12 k-points, spin-polarised): 72 s to 1.9 min each on 32 vCPUs (AMD EPYC), summing to 4.6 min.", "PBEsol+U single point, 12 runs (spin-polarised): from 14 s to 30 s (both of those: 56 atoms, 6 k-points) on 4 vCPUs, summing to 4.2 min.", "PBEsol+U search for the lowest filling of the orbitals, 2 runs (28 atoms, 12 k-points, spin-polarised, light settings): 1.7 to 7.0 min each on 4 vCPUs.", "PBEsol+U search for the lowest filling of the orbitals, 2 runs (56 atoms, 6 k-points, spin-polarised, light settings): 3.4 to 4.1 min each on 16 vCPUs.", "PBEsol+U search for the lowest filling of the orbitals (56 atoms, 6 k-points, spin-polarised, light settings): 72 s on one H100 GPU.", "PBEsol+U single point, 2 runs (spin-polarised): 30 s (28 atoms, 12 k-points) and 5.3 min (56 atoms, 6 k-points) on 4 vCPUs (AMD EPYC).", "r²SCAN0 single point, 2 runs (28 atoms, 24 k-points, spin-polarised): 6.8 to 38 min each on 16 vCPUs (AMD EPYC).", "r²SCAN0 single point, 2 runs (56 atoms, 12 k-points, spin-polarised): 16 to 22 min each on 32 vCPUs (AMD EPYC).", "r²SCAN0 relaxation, 3 runs (56 atoms, 12 k-points, spin-polarised): from 6.1 min (7 steps) to 13 min (10 steps) on 32 vCPUs, summing to 25 min.", "r²SCAN0 relaxation, 2 runs (28 atoms, 24 k-points, spin-polarised): 8.6 min (9 steps) and 12 min (12 steps) on 16 vCPUs (AMD EPYC).", "r²SCAN0 single point, with its SCF unconverged, 2 runs (56 atoms, 12 k-points, spin-polarised): 6.5 to 11 min each on 32 vCPUs (Intel Xeon).", "r²SCAN single point with band energies, 3 runs (28 atoms, 336 k-points, spin-polarised): from 60 s (bands at 45 k-points) to 80 s (bands at 202 k-points) on 16 vCPUs (AMD EPYC), summing to 3.6 min.", "r²SCAN0 single point with band energies (28 atoms, 60 k-points, bands at 11 k-points, spin-polarised): 4.5 min on 16 vCPUs (AMD EPYC).", "Together these used 114 vCPU-hours and 2.9 min of an H100."]}}